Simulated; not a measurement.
{"formula": "AgAuHF6", "space_group": "P1", "property": "refractive index and optical absorption", "method": {"name": "r²SCAN by independent particles, moved to HSE06's gap, without excitons, local fields, phonons or spin–orbit coupling", "program": "dft", "known_error": "We have no test on magnets, and in our tests on 54 other crystals with direct gaps over 1.2 eV, it missed the refractive index measured below the gap by 3% on average."}, "notes": ["Spin–orbit coupling, which is left out, narrows the band gap by an estimated 0.07 eV, and may move the onsets by as much.", "The onsets share the error of HSE06's gap. We have no test on such magnets, and in our tests on 44 magnetic insulators of 3d metals HSE06 missed the measured gap by 0.7 eV on average.", "The remaining notes are on the crystal's structure and ground state.", "r²SCAN can choose the wrong magnetic order, or give one to a crystal that really has none."], "caution": "Some of these results are doubtful; see the notes after them.", "values": {"refractive_index_at_long_wavelengths": 1.77, "electronic_permittivity": 3.14, "refractive_index_at_589_nm": 1.89, "refractive_index_at_589_nm_by_polarisation": {"at 51° from b": 1.68, "at 44° from a": 1.89, "at 46° from c": 2.08}, "birefringence_at_long_wavelengths": 0.282, "birefringence_at_589_nm": 0.393, "abbe_number": null, "onset_of_direct_absorption_at_1_per_μm_eV": 2.7, "onset_above_band_gap_eV": 0.11, "onset_of_direct_absorption_at_10_per_μm_eV": 2.72, "direct_absorption_at_589_nm_per_μm": 0, "efficiency_of_an_ideal_solar_cell_0.5_μm_thick_by_direct_absorption_percent": 8.4}, "structure": {"cell": {"a": 4.77, "b": 4.752, "c": 5.865, "alpha": 107.53, "beta": 97.26, "gamma": 92.25}, "sites": [["Ag", "1a", 0, 0, 0], ["Au", "1a", 0.5273, 0.685, 0.3409], ["H", "1a", 0.4696, 0.1791, 0.8259], ["F", "1a", 0.2951, 0.6951, 0.0422], ["F", "1a", 0.2633, 0.3778, 0.3556], ["F", "1a", 0.275, 0.0807, 0.743], ["F", "1a", 0.7228, 0.2953, 0.9441], ["F", "1a", 0.7975, 0.9891, 0.316], ["F", "1a", 0.7531, 0.6682, 0.6301]], "relaxed_in": "r²SCAN", "starting_structure": "a calculated one from the Alexandria database"}, "ground_state": {"method": "r²SCAN", "program": "dft", "energy_above_hull_meV_per_atom": 35, "magnetic_order": "antiferromagnetic"}, "notes_on_the_results": {"notes": ["Every transition is moved up by 1.71 eV, which makes the least direct gap 2.70 eV, as in HSE06. The band gap in HSE06 is 2.60 eV, and without phonons nothing is absorbed between the two.", "The transition across r²SCAN's least direct gap is weak: its Kane energy 2|p|²/m is 0.04 eV, as a mean over polarisations. No transition at that point up to 3.0 eV higher has a mean Kane energy of 1 eV. But absorption is strong just above that gap, so the transition across the least direct gap doesn't describe the edge.", "The polarisations' onsets lie close together: their spread, from where one reaches 1 per μm to where all do, is 0.03 eV.", "Up to 10 eV, the mean ε₂, smoothed by 0.1 eV, has 5 peaks, of which the lowest in energy and the most prominent are 1.7 at 2.8 eV, 1.6 at 4.4 eV, 2.9 at 5.5 eV and 2.5 at 8.6 eV.", "The mean index rises by 0.2113 from 656 to 486 nm, for an Abbe number of 4.2, which doesn't count, since the crystal absorbs at or near those wavelengths.", "Sunlight (AM1.5G) offers 5.1 mA/cm² above the band gap of 2.60 eV, of which a film 500 nm thick on a mirror, with no reflection at its front, absorbs 4.0 by direct transitions. With only the radiative loss of a perfect absorber with that gap, a film's efficiency would be 8.4%. That is as uncertain as the absorption near the edge.", "The shift exceeds the gap that it corrects, so the strength of the absorption near the edge is uncertain. Where that absorption is strong, the index is uncertain too, even at long wavelengths. In a magnet one shift for all transitions is crude, and those within an ion's own shell, which colour many such crystals, are missing. If p, d or f levels of Au form a band edge, spin–orbit coupling mixes them, which can brighten a weak or forbidden transition, though not one that parity forbids.", "The remaining notes are on the crystal's structure and ground state.", "Without a U, the gap in r²SCAN of a compound with moments on an open d shell can be several times too narrow."]}, "run_times": {"this_property": ["HSE06 single point with band energies (18 atoms, 32 k-points, bands at 9 k-points, spin-polarised): 2.2 min on 16 vCPUs (Intel Xeon).", "r²SCAN single point with independent-particle optics (18 atoms, 168 k-points, 84-point k-mesh for the optics, 136 bands, k·p interpolation between the k-points, spin-polarised): 42 s on 16 vCPUs (AMD EPYC).", "r²SCAN single point with independent-particle optics (18 atoms, 168 k-points, 1 k-point for the optics, 24 empty bands, spin-polarised): 88 s on 16 vCPUs (Intel Xeon).", "Together these used 70 vCPU-minutes."]}}